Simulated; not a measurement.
{"fragment": "Al(CH3)", "formula": "AlCH3", "covered_by": "C*, 15 in the cell, or 10.7 a nm²", "face": "Al₃Ti(110)", "about": "Part of a network of reactions for the thermal atomic layer deposition of Al3Ti on itself. The slab was cut from the crystal at rev-vdW-DF2's lattice (a = 3.833, c = 8.610 Å), and is 8.1 Å thick, with its lowest 57% of atoms held and Al outermost. In rev-vdW-DF2 it had the lowest surface energy of 23 endings of 9 low-index faces that aren't polar, each in its smallest cell, at chemical potentials midway between those of the film's equilibria with its two neighbouring solids. In rev-vdW-DF2's tests of this slab with Cl, CO and an adatom, a finer k-mesh than the energies' moved an energy of adsorption by up to 0.03 eV (1.9%), a wider cell (where the site was the same) by 0.007 eV (0.5%), and more held layers by 0.07 eV (4.5%), where the percentages are of those energies' mean size.", "method": "Plane-wave PAW DFT in our DFT code. rev-vdW-DF2 made the structures and vibrations, from starts that learned potentials proposed, and r²SCAN+rVV10, optB88-vdW and RPBE are single points on those structures. optB88-vdW is close kin to rev-vdW-DF2, so their agreement shows little. RPBE has no dispersion, so it binds large fragments too weakly, to the slab and to each other. A star marks what is adsorbed. Energies are electronic, with no zero-point energy unless they say so. PET-MAD ran with D3 dispersion. The slab is Al66Ti18, with its lowest 48 atoms held, in a cell of 1.40 nm² by 25 Å, with a dipole correction. Its k-mesh is 2×2 shifted for structures and 3×3 shifted for energies, which are extrapolated from a Gaussian smearing of 0.2 eV. Each energy had a search for lower electronic states. rev-vdW-DF2's also tested for a magnet, and the other methods have spin only where it found one. In a bond or a structure the slab's atoms are marked (s) and the layer's (l), and z is from the slab's highest atom under the layer alone. Atoms count as bonded within 1.22 times the sum of their covalent radii plus 0.1 Å, and hollows of different stacking aren't told apart. Wavenumbers are with the slab held still, so by the reduced mass the stretch of a bond to one of its atoms is too low, by up to about half where that atom is much the lighter. The layer is held still too, so the stretch of a heavy atom's bond to one of its light atoms can be several times too low. The layer's copies are spectators, and whatever the equation names is added to them. Every structure has that same count, which stay whole on the slab but are arranged anew, and its energy is taken against the layer alone, as its own search arranged it, which needn't be the lowest way. What is added can squeeze the spectators into the rest of a small cell, which can cost more than on a wide face at this coverage. Only a metal atom that is added, bare or in a complex, may bond to spectators, and not if one of its ligands is their like. Any other bond to one counts as another species, and so as another step. Whether such a layer would form, or last at a process's temperature, isn't tested here.", "the_layer_alone_in_rev-vdW-DF2": {"copies_by_their_bonds": {"C to 4 Al and 1 Ti": 6, "C to 3 Al and 1 Ti": 4, "C to 4 Al and 2 Ti": 3, "C to 5 Al and 1 Ti": 2}, "copies_under_a_slab_atom": 9, "it_rebuilds_the_face": "It moves atoms of the slab by up to about 1.7 Å."}, "known_errors": ["Against 9 binding energies of H, O and small molecules on Ru, Rh and Ir, derived from measurements, the mean absolute error was 0.33 eV (29% of the mean size) in rev-vdW-DF2, 0.49 (43%) in r²SCAN+rVV10, 0.33 (29%) in optB88-vdW and 0.29 (25%) in RPBE. In rev-vdW-DF2, all of them were too strong. RPBE's error is mostly that of NH₃ and two alkanes, which it binds too weakly or not at all. In rev-vdW-DF2, 7 differences between them of over 0.2 eV (0.61 on average) were 25% off, and 100% had the right sign. So rev-vdW-DF2 missed our pass mark (0.2 eV and 25%, with differences under 50% off and 85% right in sign). Trends between faces are barely tested. No measured case had a halogen, a precursor or a large ligand, or was on Mo or a compound.", "In all 26 whole reactions that were checked against tabulated enthalpies (of metal halides, carbonyls and RuO₄), all four methods put the way from the gaseous precursor to the film too far uphill, by a mean 1.6 to 1.9 eV a molecule (47% to 57% of the mean size). Their spread doesn't show this error, and how it's shared among the steps is unknown.", "That check is of clean faces. Among spectators only two values were checked, water's binding among O on Ru and CO's barrier to burning among O on Rh (with 0.44 of a layer, against the measured 0.5), and the mean absolute error was 0.18 eV (20% of the mean size) in rev-vdW-DF2, 0.33 (37%) in r²SCAN+rVV10, 0.18 (21%) in optB88-vdW and 0.27 (30%) in RPBE. These are too few for a pass.", "A lower arrangement may exist. A fragment that is no step's reactant has seldom had such a start.", "Of 161 random states and tops on covered faces, a search twice as long from another seed found one lower by over 0.1 eV for 29 (18%), by 1.12 eV at most, and only a higher one for 25. It found one for 1 of the 2 that had none.", "In 14 random cases with no spin in the narrower cells, VASP's r²SCAN+rVV10 gave the saddles' heights over their two ends within 0.008 eV of this program's on average (1.0% of their mean size), and 0.04 eV at worst."], "search": "The learned potential PET-MAD relaxed 124 starts, and then 64 changes to the lowest. Some were set aside, as two spectators came within bonding distance (64 starts); it broke up (4 starts); one of the slab's atoms left its site (2 starts). Another learned potential relaxed the lowest again. DFT relaxed 4 of the proposed structures.", "reaction": "Al(solid) + CH4(g) → Al(CH3)* + 0.5 H2(g)", "its_energy_eV": {"covered": {"rev-vdW-DF2": -1.02, "r²SCAN+rVV10": -1.08, "optB88-vdW": -1.33, "RPBE": -0.92, "range": "0.41 eV, 38% of their mean size (0.31 eV without RPBE)", "signs": "agree"}, "clean": {"rev-vdW-DF2": 0.01, "r²SCAN+rVV10": 0.0, "optB88-vdW": -0.05, "RPBE": 0.24}}, "rise_from_the_clean_face_eV": {"rev-vdW-DF2": -1.03, "r²SCAN+rVV10": -1.08, "optB88-vdW": -1.28, "RPBE": -1.17, "range": "0.25 eV, 22% of their mean size (0.25 eV without RPBE)", "signs": "agree"}, "in_rev-vdW-DF2": {"bonded": "Al to 3 Al and 1 Ti; Al to a spectator's C (×3)", "bonded_on_the_clean_face": "Al to 4 Al and 1 Ti", "bonds_to_the_slab_Å": {"Al1–Al(s)": [2.59, 2.86, 3.1], "Al1–Ti(s)": [2.76]}, "own_bonds_Å": {"Al1–C2": 1.96, "C2–H3": 1.1, "C2–H4": 1.1, "C2–H5": 1.1}, "bader_charge_e": "not given, as its basins were doubtful", "work_function_eV": {"the_layer_alone": 4.18, "with_it": 4.22}, "wavenumbers_cm-1": "78 97 100 249 270 327 640 645 648 1175 1395 1402 2927 2998 3006", "to_the_nearest_spectators_Å": ["Al1–C(l) 2.05", "Al1–C(l) 2.10", "Al1–C(l) 2.14"], "structure_Å": "Al1 0.00 0.00 0.78; C2 -0.07 -0.16 2.73; H3 0.52 0.64 3.21; H4 -1.11 -0.07 3.08; H5 0.33 -1.12 3.09; Ti(s) -1.68 0.60 -1.33; Al(s) 0.58 -1.03 -1.83; Al(s) 0.05 -3.00 -0.02; Al(s) 1.33 1.88 -0.41; C(l) -0.94 -1.29 -0.50; C(l) 1.74 -0.06 -0.39; C(l) -0.65 1.86 -0.06"}, "notes_on_the_results": {"doubts": ["Al(CH3)*, with the layer, moves an atom of the slab by about 2.15 Å, so it doesn't simply lie on the face as that was cut."]}, "run_times": ["a search for a fragment's layers with the learned potential PET-MAD (108 atoms): 3,898 s on 16 vCPUs (AMD EPYC).", "anneals by molecular dynamics, and relaxations with a learned potential, and not DFT (99 atoms): 114 s on one shared H100.", "relaxations with a learned potential, and not DFT, 2 runs (99 to 104 atoms): 2 to 4 s each on one shared H100.", "rev-vdW-DF2 relaxation of a slab in our DFT code, 9 runs (99 to 104 atoms): 74 to 239 s each on 16 vCPUs (AMD EPYC, Intel Xeon).", "rev-vdW-DF2 single point on a slab in our DFT code, with a search for lower electronic states, 4 runs (99 to 104 atoms): 22 to 460 s each on 16 vCPUs (AMD EPYC, Intel Xeon).", "a search for a fragment's poses with the learned potential PET-MAD (89 atoms): 112 s on 16 vCPUs (AMD EPYC).", "a search for a fragment's poses among spectators with the learned potential PET-MAD (104 atoms): 1,022 s on 16 vCPUs (AMD EPYC).", "r²SCAN+rVV10 single point on a slab in our DFT code, with a search for lower electronic states, 2 runs (99 to 104 atoms): 125 to 268 s each on 16 vCPUs (AMD EPYC, Intel Xeon).", "optB88-vdW single point on a slab in our DFT code, with a search for lower electronic states, 2 runs (99 to 104 atoms): 38 to 70 s each on 16 vCPUs (AMD EPYC).", "RPBE single point on a slab in our DFT code, with a search for lower electronic states, 2 runs (99 to 104 atoms): 50 to 88 s each on 16 vCPUs (AMD EPYC, Intel Xeon).", "rev-vdW-DF2 force constants of an adsorbate by finite differences in our DFT code (104 atoms): 340 s on 16 vCPUs (AMD EPYC)."]}